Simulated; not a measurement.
{"formula": "Y3NiAl5", "space_group": "P-62m", "property": "optical response and colour of a metal", "method": {"name": "r²SCAN", "program": "dft", "known_error": "In our tests on 21 metals, its reflectance near 633 nm missed the measured one by 4 percentage points in the median, but by 19 to 28 in copper, TiN and AuAl₂, and in an earlier test by 38 in VN."}, "notes": ["The spectrum is that of independent particles, without local fields or spin–orbit coupling. The free electrons' damping isn't calculated, but taken as 0.1 eV. The transitions between bands are smeared by 0.1 eV, and their lifetimes, which would smooth peaks and dips, are left out.", "A reflectance is a flat surface's at normal incidence, and the colour is that of its mirror reflection in daylight. They and ε are means over polarisations. The film is free-standing and has that mean ε, and the sunlight is AM1.5G. The sphere is far smaller than the wavelength, and a value for a range is a mean over photon energy. The dip is the lowest clear local minimum from 390 to 750 nm, and its place is only rough.", "The lowest plasmon is taken as the first energy at which ε₁ rises through zero with an ε₂ under 2, or under 5 if that zero is sharp. The strongest peak of energy loss can lie far higher. Over 8 eV ε₁ often grazes zero, so the plasmon can be many eV wide, and another zero could have counted. Its energy hasn't been tested against measurement."], "structure": {"cell": {"a": 6.96, "c": 4.297}, "sites": [["Y", "3f", 0.4025, 0, 0], ["Ni", "1a", 0, 0, 0], ["Al", "2d", "1/3", "2/3", 0.5], ["Al", "3g", 0.7712, 0, 0.5]], "relaxed_in": "r²SCAN", "starting_structure": "a calculated one from the Open Quantum Materials Database"}, "values": {"unscreened_plasma_energy_of_free_electrons_eV": 3.04, "least_unscreened_plasma_energy_over_polarisations_eV": 2.69, "polarisation_of_plasmon_and_onset": "across c", "lowest_plasmon_eV": 14.33, "interband_onset_eV": null, "reflectance_percent": {"450 nm": 48, "550 nm": 52, "633 nm": 56, "650 nm": 56}, "permittivity_at_633_nm": {"ε1": -0.44, "ε2": 24}, "dip_in_reflectance": {"wavelength_nm": 470, "reflectance_percent": 47}, "interband_ε2": {"0.5 eV": 44, "0.75 eV": 25, "1 eV": 25, "1.25 eV": 26, "1.5 eV": 31, "2 eV": 22, "3 eV": 15, "5 eV": 8.3}, "plasmonic_quality_−ε1/ε2_at_633_nm": 0.02, "colour_CIELAB": {"L*": 78, "a*": 0, "b*": 4, "C*": 4}, "sunlight_absorbed_by_an_opaque_piece_percent": 45, "daylight_through_a_10_nm_film_percent": 23, "width_of_hyperbolic_range_eV": 0.0, "absorption_of_a_small_sphere_in_water_um2_per_um3": {"400 to 700 nm": 15, "700 to 1350 nm": 4.7}, "mean_interband_ε2_from_800_to_2500_nm": 28}, "ground_state": {"method": "r²SCAN", "program": "dft", "energy_above_hull_meV_per_atom": 4, "magnetic_order": "none"}, "notes_on_the_results": {"notes": ["The free electrons' plasma energy is 3.04 eV (3.2 across c and 2.7 along c). The plasmon is given for light polarised across c, where the crystal conducts best. That polarisation's ε₁ first rises through zero at 0.70 eV, but with an ε₂ of 31 that is too damped to count as a plasmon. The lowest zero that is sharp, or has little loss, is the plasmon at 14.33 eV.", "Up to 8 eV, the mean ε₂ of the transitions between bands has a local peak of 32 at 1.4 eV. For light polarised across c, the ε₂ of the transitions between bands is already over 1 at 0.3 eV, the lowest energy that is looked at, so no onset is given. A clear window, in which it stays under 1 just above the plasmon, is looked for only where the plasmon lies under 5 eV.", "At 633 nm, by axis, ε is −1.0 + 27i across c and 0.71 + 16i along c. Depending on the polarisation, it reflects 59% across c and 49% along c, a contrast of 10 points.", "The absorption of a small sphere of it in water has no strong, clear peak between 0.5 and 5 eV, but rises to 66 μm² per μm³ by 5 eV. The sphere's plasmon needs ε₁ near −3.5 and a small ε₂.", "From 2.84 eV to 3.81 eV, ε₁ is negative for one polarisation and positive for another, and that is the widest of several such stretches. But to count as hyperbolic it has to be larger in size than ε₂ in both, and no such range is 0.05 eV wide. Within that stretch it comes nearest at 3.40 eV, where ε is −3.4 + 13i across c and 5.1 + 13i along c."]}, "run_times": {"this_property": ["r²SCAN single point with independent-particle optics (9 atoms, 490 k-points, 73 empty bands): 24 min on 4 vCPUs (AMD EPYC)."]}}